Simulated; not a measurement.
{"formula": "NaClF5", "space_group": "Cmcm", "property": "orbital make-up of the electronic states", "method": {"name": "r²SCAN, with Löwdin's projections of the states", "program": "our DFT code", "known_error": "In our tests on 61 crystals, our DFT code and VASP agreed within 0.05 eV on a centre and 1 point on a share nine times in ten, but another choice of orbitals often changes a share by 10 to 60% of itself, and typically moves a centre by 0.1 eV, or by 0.3 for an early metal's d and 0.7 for a metal's p."}, "notes": ["Our DFT code projects the states on free atoms' orbitals, made orthogonal by Löwdin's method, and our own script averages over energy, so counts and shares are approximate.", "A shell's centre is the mean energy of the middle 80% of its filled states, over all its element's atoms, and its marks are the means around their 10% and 90% points. Its count includes its share of the bonds, so a formally empty shell has one too.", "What a shell has below the lowest energy that is counted, as in the 2s bands of N, O and F, is left out, so its count can be short.", "Energies are from the Fermi level, and states are counted down to −12 eV. A shell may have gaps between its marks, so its centre is a mean and needn't be a level. Weight in a distant band can pull a mark far out, and the centre too.", "Densities of states are of both spins, and are converged to about 5%, except beside narrow peaks and in dips. Those at the Fermi level are averaged over about 0.1 eV, so beside a steep edge they take in its tail.", "The rest of the states lies in shells that aren't named, such as most elements' outer s, or in no orbital, as between the atoms. Most metals' empty p shells aren't projected on, so their neighbours' counts and shares take in part of that weight."], "caution": "The crystal's structure or ground state is in some doubt; see the notes after the results.", "structure": {"cell": {"a": 4.352, "b": 9.984, "c": 9.502}, "sites": [["Na", "4a", 0, 0, 0], ["Cl", "4c", 0, 0.3215, 0.25], ["F", "4c", 0, 0.8366, 0.25], ["F", "8f", 0, 0.1972, 0.1174], ["F", "8f", 0, 0.4482, 0.1174]], "relaxed_in": "r²SCAN", "starting_structure": "a calculated one from the Alexandria database"}, "values": {"filled_shells": {"Cl 3p": {"electrons_per_atom": 3.0, "centre_eV": -7.5, "lower_mark_eV": -8.9, "upper_mark_eV": -1.6}, "F 2p": {"electrons_per_atom": 5.4, "centre_eV": -3.89, "lower_mark_eV": -7.0, "upper_mark_eV": -2.5}}, "states_at_the_fermi_level_per_eV_per_atom": 0.084, "mean_states_per_eV_per_atom_in_ranges_from_the_fermi_level": {"−1.5 to 0 eV": 0.094, "−0.3 to 0 eV": 0.082, "0 to 0.3 eV": 0.087, "0 to 1.5 eV": 0.095}, "shares_at_the_fermi_level_percent": {"F 2p": 56, "Cl 3p": 40, "the rest": 4}, "states_at_the_fermi_level_per_eV_per_atom_of_its_element": {"Cl 3p": 0.23, "F 2p": 0.066}}, "ground_state": {"method": "r²SCAN", "program": "our DFT code", "energy_above_hull_meV_per_atom": 108, "magnetic_order": "none"}, "notes_on_the_results": {"notes": ["Within 1.5 eV of the Fermi level the density of states, per eV and atom and averaged over about 0.1 eV, is highest (0.24) at +0.95 eV. It stays above half of that from +0.68 to +1.08 eV. Within 1.5 eV of the Fermi level it is lowest (0.000) at the upper end of that range.", "The remaining notes are on the crystal's structure and ground state.", "In our runs, under 1% of the halogen-rich crystals that began from a measured structure were metals without moments. So the real crystal may distort, split its valences or take moments, and have a gap, though HSE06 seldom opened one in such a metal's own structure."]}, "run_times": {"this_property": ["Our DFT code, r²SCAN single point with density of states (14 atoms, 324 k-points, 2,023-point k-mesh for the density of states): 37 s on 16 vCPUs (Intel Xeon)."]}}